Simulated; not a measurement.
{"material": "Al₀.₃₇₅Ga₀.₆₂₅N/AlN on AlN(0001)", "family": "junctions of wurtzite nitrides and oxides", "design": {"substrate": "AlN", "face": "0001", "first": "Al0.375Ga0.625N", "second": "AlN"}, "junction": "Al₀.₃₇₅Ga₀.₆₂₅N/AlN on AlN(0001)", "substrate": "AlN", "face": "0001", "method": "VASP. Each layer is strained to the substrate's lattice and relaxed in r²SCAN+rVV10. Its band edges are HSE06's, plus the shift that spin–orbit coupling gives the valence edge in r²SCAN. A superlattice of the two, relaxed in r²SCAN, lines them up. An alloy's conduction edge is the centre of its lowest unfolded valley.", "check_against_measurements": {"summary": "Against ten measured wurtzite junctions, all with GaN or ZnO as one side, changes in the barrier for holes were worse than predicting none. That comes from ScAlN on GaN, which missed a second-hand value (Jin et al., 2020, as quoted by Lonergan et al., 2026) by 0.79 eV. Our DFT code gives the same barrier within 0.01, and the cause is unchecked. Scandium was left out of these rules after that was seen. The other nine missed by 0.07 on average, where their measured barriers average only 0.11 and none is over 0.25, so they miss the bar too. Of four barriers for electrons, two came out at about half the measured value, and one at over twice it. Larger barriers are unchecked, and the gaps weren't scored.", "properties": {"barrier for electrons": {"bar": "missed, with only four measured junctions against the six needed, which were 0.18 eV off on barriers that average 0.33", "least_change_taken_as_resolved": "0.35 eV"}, "barrier for holes": {"bar": "missed, with an error in a change of 0.25 eV, or 0.09 without one junction with scandium, where predicting no change has 0.17 and the bar is half of that", "least_change_taken_as_resolved": "0.35 eV"}}, "failed": {"barrier for holes, counting one junction with scandium, which was then left out of the family": "an error in a change of 0.25 eV, against a bar of 0.09 and 0.17 for predicting no change"}}, "limits": "The atoms are at rest and the interfaces abrupt. Each layer is taken as coherent and uniform, whether or not it could be grown so. This method's gaps are mostly too small, by up to about 0.3 eV in cubic III–V compounds, 0.5 in cubic II–VI ones and 0.9 in ZnO, so it can close a narrow gap that is really open. On this polar face the layers' polarisation gives them fields. The barriers are the steps at the interfaces, without those. An alloy's small cell can split its top valence bands without any strain, which lifts its valence edge. The small cell also mixes the valleys, so the conduction edge can lie 0.3 eV above the cell's lowest level, and is then uncertain by about 0.1. The line-up is the mean over two cuts of the alloy's cell, of which the first is shown.", "definition": "A barrier is the step in energy that a carrier meets in passing from the first layer into the second, as the mean of the superlattice's two interfaces. For electrons it is the second layer's conduction edge less the first's, and for holes the first layer's valence edge less the second's.", "barriers_eV": {"HSE06": {"electrons": 0.968, "holes": 0.535}, "HSE06 with spin–orbit coupling": {"electrons": 0.968, "holes": 0.536}}, "alignment_as_calculated": "of type I, with both carriers in the first layer", "fields_along_0001_in_the_superlattices_layers_MV_per_cm": [-3.8, 4.6], "first_layer": {"material": "Al0.375Ga0.625N", "cell": "one special quasirandom structure of 32 atoms", "unstrained_a_by_Vegards_law_A": 3.152, "mean_strain_in_plane_percent": -1.59, "strain_along_growth_axis_percent": 0.94, "mean_tensile_stress_in_plane_GPa": -7.6, "mean_bond_lengths_A": {"Al–N": 1.88, "Ga–N": 1.929}, "band_gap_eV": {"HSE06": 4.134, "HSE06 with spin–orbit coupling": 4.133}, "HSE06_valleys_above_conduction_edge_eV": {"Γ": [0.0], "U": [1.5, 1.5, 1.51], "K": [1.95], "M": [2.58, 2.58, 2.59]}, "r2SCAN_splitting_of_top_two_valence_bands_by_strain_and_the_cells_low_symmetry_eV": 0.017, "structure_before_relaxing": {"cell_A": [[6.204, 0.0, 0.0], [-3.102, 5.373, 0.0], [0.0, 0.0, 10.302]], "symbols": ["Al", "N", "Ga", "N", "Ga", "N", "Al", "N", "Ga", "N", "Al", "N", "Ga", "N", "Ga", "N", "Ga", "N", "Ga", "N", "Ga", "N", "Al", "N", "Ga", "N", "Ga", "N", "Al", "N", "Al", "N"], "positions_A": [[-0.0, 1.791, 1.288], [-0.0, 1.791, 3.219], [1.551, 0.895, 3.863], [1.551, 0.895, 0.644], [-0.0, 1.791, 6.439], [-0.0, 1.791, 8.371], [1.551, 0.895, 9.015], [1.551, 0.895, 5.795], [-1.551, 4.477, 1.288], [-1.551, 4.477, 3.219], [-0.0, 3.582, 3.863], [-0.0, 3.582, 0.644], [-1.551, 4.477, 6.439], [-1.551, 4.477, 8.371], [-0.0, 3.582, 9.015], [-0.0, 3.582, 5.795], [3.102, 1.791, 1.288], [3.102, 1.791, 3.219], [4.653, 0.895, 3.863], [4.653, 0.895, 0.644], [3.102, 1.791, 6.439], [3.102, 1.791, 8.371], [4.653, 0.895, 9.015], [4.653, 0.895, 5.795], [1.551, 4.477, 1.288], [1.551, 4.477, 3.219], [3.102, 3.582, 3.863], [3.102, 3.582, 0.644], [1.551, 4.477, 6.439], [1.551, 4.477, 8.371], [3.102, 3.582, 9.015], [3.102, 3.582, 5.795]]}, "structure_after_relaxing": {"cell_A": [[6.204, 0.0, 0.0], [-3.102, 5.373, 0.0], [0.0, 0.0, 10.3]], "symbols": ["Al", "N", "Ga", "N", "Ga", "N", "Al", "N", "Ga", "N", "Al", "N", "Ga", "N", "Ga", "N", "Ga", "N", "Ga", "N", "Ga", "N", "Al", "N", "Ga", "N", "Ga", "N", "Al", "N", "Al", "N"], "positions_A": [[-0.002, 1.787, 1.276], [-0.003, 1.83, 3.174], [1.545, 0.9, 3.856], [1.513, 0.913, 0.612], [-0.001, 1.796, 6.455], [0.001, 1.753, 8.398], [1.548, 0.896, 9.023], [1.553, 0.899, 5.792], [-1.556, 4.478, 1.284], [-1.52, 4.456, 3.233], [0.002, 3.575, 3.859], [0.002, 3.544, 0.656], [-1.544, 4.475, 6.453], [-1.58, 4.498, 8.402], [0.006, 3.583, 9.019], [0.035, 3.598, 5.761], [3.104, 1.792, 1.258], [3.105, 1.794, 3.199], [4.658, 0.897, 3.867], [4.69, 0.911, 0.602], [3.104, 1.788, 6.479], [3.101, 1.787, 8.437], [4.657, 0.889, 9.01], [4.652, 0.859, 5.815], [1.554, 4.48, 1.285], [1.519, 4.459, 3.228], [3.099, 3.582, 3.881], [3.099, 3.588, 0.578], [1.545, 4.476, 6.447], [1.58, 4.498, 8.344], [3.096, 3.587, 8.996], [3.069, 3.597, 5.827]]}}, "second_layer": {"material": "AlN", "cell": "four atoms", "unstrained_a_by_Vegards_law_A": 3.102, "mean_strain_in_plane_percent": 0.0, "strain_along_growth_axis_percent": 0.0, "mean_tensile_stress_in_plane_GPa": 0.0, "mean_bond_lengths_A": {"Al–N": 1.888}, "band_gap_eV": {"HSE06": 5.637, "HSE06 with spin–orbit coupling": 5.636}, "HSE06_valleys_above_conduction_edge_eV": {"Γ": [-0.0], "U": [0.67, 0.67, 0.67], "K": [0.71], "M": [1.55, 1.55, 1.55]}, "r2SCAN_splitting_of_top_two_valence_bands_eV": 0.223, "structure_before_relaxing": {"cell_A": [[3.102, 0.0, 0.0], [-1.551, 2.686, 0.0], [0.0, 0.0, 4.97]], "symbols": ["Al", "N", "Al", "N"], "positions_A": [[-0.0, 1.791, 1.242], [-0.0, 1.791, 3.106], [1.551, 0.895, 3.728], [1.551, 0.895, 0.621]]}, "structure_after_relaxing": {"cell_A": [[3.102, 0.0, 0.0], [-1.551, 2.686, 0.0], [0.0, 0.0, 4.97]], "symbols": ["Al", "N", "Al", "N"], "positions_A": [[0.0, 1.791, 1.226], [-0.0, 1.791, 3.123], [1.551, 0.895, 3.711], [1.551, 0.895, 0.638]]}}, "superlattice_before_relaxing": {"cell_A": [[6.204, 0.0, 0.0], [-3.102, 5.373, 0.0], [0.0, 0.0, 30.361]], "symbols": ["Al", "N", "Ga", "N", "Ga", "N", "Al", "N", "Ga", "N", "Al", "N", "Ga", "N", "Ga", "N", "Ga", "N", "Ga", "N", "Ga", "N", "Al", "N", "Ga", "N", "Ga", "N", "Al", "N", "Al", "N", "Al", "N", "Ga", "N", "Ga", "N", "Al", "N", "Ga", "N", "Ga", "N", "Ga", "N", "Ga", "N", "Al", "N", "Al", "N", "Al", "N", "Al", "N", "Al", "N", "Al", "N", "Al", "N", "Al", "N", "Al", "N", "Al", "N", "Al", "N", "Al", "N", "Al", "N", "Al", "N", "Al", "N", "Al", "N", "Al", "N", "Al", "N", "Al", "N", "Al", "N", "Al", "N", "Al", "N", "Al", "N", "Al", "N"], "positions_A": [[-0.002, 1.787, 1.276], [-0.003, 1.83, 3.174], [1.545, 0.9, 3.856], [1.513, 0.913, 0.612], [-0.001, 1.796, 6.455], [0.001, 1.753, 8.398], [1.548, 0.896, 9.023], [1.553, 0.899, 5.792], [-1.556, 4.478, 1.284], [-1.52, 4.456, 3.233], [0.002, 3.575, 3.859], [0.002, 3.544, 0.656], [-1.544, 4.475, 6.453], [-1.58, 4.498, 8.402], [0.006, 3.583, 9.019], [0.035, 3.598, 5.761], [3.104, 1.792, 1.258], [3.105, 1.794, 3.199], [4.658, 0.897, 3.867], [4.69, 0.911, 0.602], [3.104, 1.788, 6.479], [3.101, 1.787, 8.437], [4.657, 0.889, 9.01], [4.652, 0.859, 5.815], [1.554, 4.48, 1.285], [1.519, 4.459, 3.228], [3.099, 3.582, 3.881], [3.099, 3.588, 0.578], [1.545, 4.476, 6.447], [1.58, 4.498, 8.344], [3.096, 3.587, 8.996], [3.069, 3.597, 5.827], [-0.002, 1.787, 11.576], [-0.003, 1.83, 13.474], [1.545, 0.9, 14.156], [1.513, 0.913, 10.913], [-1.556, 4.478, 11.584], [-1.52, 4.456, 13.534], [0.002, 3.575, 14.159], [0.002, 3.544, 10.956], [3.104, 1.792, 11.558], [3.105, 1.794, 13.499], [4.658, 0.897, 14.168], [4.69, 0.911, 10.902], [1.554, 4.48, 11.586], [1.519, 4.459, 13.528], [3.099, 3.582, 14.182], [3.099, 3.588, 10.879], [-0.0, 1.791, 16.676], [-0.0, 1.791, 18.574], [1.551, 0.895, 19.162], [1.551, 0.895, 16.088], [-0.0, 1.791, 21.647], [-0.0, 1.791, 23.544], [1.551, 0.895, 24.132], [1.551, 0.895, 21.059], [-0.0, 1.791, 26.617], [-0.0, 1.791, 28.514], [1.551, 0.895, 29.102], [1.551, 0.895, 26.029], [-1.551, 4.477, 16.676], [-1.551, 4.477, 18.574], [-0.0, 3.582, 19.162], [-0.0, 3.582, 16.088], [-1.551, 4.477, 21.647], [-1.551, 4.477, 23.544], [-0.0, 3.582, 24.132], [-0.0, 3.582, 21.059], [-1.551, 4.477, 26.617], [-1.551, 4.477, 28.514], [-0.0, 3.582, 29.102], [-0.0, 3.582, 26.029], [3.102, 1.791, 16.676], [3.102, 1.791, 18.574], [4.653, 0.895, 19.162], [4.653, 0.895, 16.088], [3.102, 1.791, 21.647], [3.102, 1.791, 23.544], [4.653, 0.895, 24.132], [4.653, 0.895, 21.059], [3.102, 1.791, 26.617], [3.102, 1.791, 28.514], [4.653, 0.895, 29.102], [4.653, 0.895, 26.029], [1.551, 4.477, 16.676], [1.551, 4.477, 18.574], [3.102, 3.582, 19.162], [3.102, 3.582, 16.088], [1.551, 4.477, 21.647], [1.551, 4.477, 23.544], [3.102, 3.582, 24.132], [3.102, 3.582, 21.059], [1.551, 4.477, 26.617], [1.551, 4.477, 28.514], [3.102, 3.582, 29.102], [3.102, 3.582, 26.029]]}, "superlattice_after_relaxing": {"cell_A": [[6.204, 0.0, 0.0], [-3.102, 5.373, 0.0], [0.0, 0.0, 30.361]], "symbols": ["Al", "N", "Ga", "N", "Ga", "N", "Al", "N", "Ga", "N", "Al", "N", "Ga", "N", "Ga", "N", "Ga", "N", "Ga", "N", "Ga", "N", "Al", "N", "Ga", "N", "Ga", "N", "Al", "N", "Al", "N", "Al", "N", "Ga", "N", "Ga", "N", "Al", "N", "Ga", "N", "Ga", "N", "Ga", "N", "Ga", "N", "Al", "N", "Al", "N", "Al", "N", "Al", "N", "Al", "N", "Al", "N", "Al", "N", "Al", "N", "Al", "N", "Al", "N", "Al", "N", "Al", "N", "Al", "N", "Al", "N", "Al", "N", "Al", "N", "Al", "N", "Al", "N", "Al", "N", "Al", "N", "Al", "N", "Al", "N", "Al", "N", "Al", "N"], "positions_A": [[-0.001, 1.795, 1.276], [-0.003, 1.834, 3.18], [1.543, 0.901, 3.854], [1.515, 0.913, 0.634], [-0.0, 1.796, 6.454], [0.001, 1.754, 8.402], [1.549, 0.897, 9.014], [1.552, 0.899, 5.797], [-1.547, 4.474, 1.287], [-1.517, 4.456, 3.242], [0.003, 3.576, 3.863], [-0.0, 3.542, 0.622], [-1.543, 4.475, 6.451], [-1.579, 4.499, 8.406], [0.007, 3.584, 9.013], [0.036, 3.599, 5.769], [3.104, 1.79, 1.273], [3.105, 1.794, 3.216], [4.66, 0.897, 3.866], [4.69, 0.913, 0.629], [3.104, 1.789, 6.471], [3.102, 1.788, 8.437], [4.657, 0.889, 9.002], [4.654, 0.859, 5.82], [1.547, 4.476, 1.283], [1.517, 4.458, 3.233], [3.099, 3.585, 3.879], [3.103, 3.585, 0.61], [1.547, 4.477, 6.444], [1.581, 4.498, 8.345], [3.096, 3.587, 8.989], [3.07, 3.599, 5.832], [-0.001, 1.787, 11.562], [-0.002, 1.829, 13.463], [1.543, 0.901, 14.152], [1.514, 0.914, 10.907], [-1.556, 4.48, 11.571], [-1.52, 4.46, 13.525], [-0.001, 3.574, 14.141], [0.002, 3.546, 10.956], [3.103, 1.792, 11.545], [3.102, 1.792, 13.492], [4.659, 0.901, 14.155], [4.69, 0.91, 10.9], [1.554, 4.481, 11.578], [1.519, 4.46, 13.529], [3.102, 3.582, 14.166], [3.098, 3.589, 10.877], [-0.0, 1.798, 16.686], [-0.001, 1.794, 18.574], [1.55, 0.894, 19.169], [1.549, 0.897, 16.11], [-0.0, 1.79, 21.654], [-0.0, 1.79, 23.541], [1.551, 0.895, 24.136], [1.55, 0.894, 21.057], [0.0, 1.79, 26.614], [0.001, 1.79, 28.498], [1.547, 0.896, 29.103], [1.552, 0.895, 26.022], [-1.544, 4.474, 16.679], [-1.548, 4.476, 18.57], [-0.001, 3.582, 19.175], [-0.001, 3.577, 16.048], [-1.552, 4.477, 21.654], [-1.552, 4.477, 23.541], [-0.0, 3.581, 24.135], [-0.0, 3.582, 21.06], [-1.55, 4.478, 26.618], [-1.549, 4.479, 28.506], [-0.0, 3.578, 29.097], [-0.0, 3.582, 26.021], [3.101, 1.79, 16.694], [3.101, 1.79, 18.579], [4.653, 0.894, 19.168], [4.654, 0.897, 16.112], [3.102, 1.791, 21.651], [3.102, 1.791, 23.539], [4.652, 0.895, 24.136], [4.653, 0.894, 21.056], [3.102, 1.789, 26.621], [3.102, 1.788, 28.509], [4.657, 0.896, 29.101], [4.652, 0.895, 26.022], [1.543, 4.473, 16.679], [1.546, 4.475, 18.57], [3.101, 3.582, 19.165], [3.101, 3.58, 16.118], [1.551, 4.477, 21.654], [1.551, 4.477, 23.541], [3.102, 3.581, 24.138], [3.102, 3.582, 21.054], [1.55, 4.478, 26.618], [1.549, 4.478, 28.505], [3.102, 3.583, 29.092], [3.102, 3.581, 26.026]]}, "run_times": ["r²SCAN+rVV10 relaxation of a strained layer in VASP, 2 runs (4 to 32 atoms): 98 to 836 s each on 16 vCPUs (AMD EPYC, Intel Xeon).", "r²SCAN and HSE06 levels of a strained layer in VASP, 2 runs (4 to 32 atoms): 66 to 1,508 s each on 16 vCPUs (AMD EPYC).", "r²SCAN levels of a strained layer, without and with spin–orbit coupling, in VASP, 2 runs (4 to 32 atoms): 37 to 513 s each on 16 vCPUs (AMD EPYC, Intel Xeon).", "r²SCAN relaxation of the superlattice in VASP, 2 runs (96 atoms): 820 to 830 s each on 60 vCPUs (AMD EPYC)."]}